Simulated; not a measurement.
{"series": "A metal's adatom takes a ligand from the terrace and desorbs (the metal and its face: Ru on Ru(0001); the element that it takes: Cl; its other ligands, which are O atoms: 2; the atoms of that element on the cell's terrace: 6)", "what_changes": "the atoms of that element that it already has", "about": "These values are gathered from the members' own records, and the series may have further members that aren't given here. A pair of members is compared in the methods that have both. The methods disagree on it if two put it in opposite orders, each by more than any stated margin, and it's otherwise too close to tell if one is within that margin. Signs are counted likewise. A percentage is null where the mean size is within the margin. Agreement between methods doesn't show that they're right.", "quantities": [{"quantity": "the reaction energy of the ligand's uptake, to the lowest adsorbed product found, in eV", "methods_and_checks": ["Plane-wave PAW DFT on slabs in the DFT code, with no zero-point terms. A learned potential proposed the structures, r²SCAN+rVV10 converged them, and any other method is a single point on those. This sort of step hasn't been checked against measurements. In a related check of 14 measured bonds of H, O, Cl and I atoms to metals, r²SCAN+rVV10 overbound by a mean 12% (28% in the four with a halogen), where RPBE erred by 5%. RPBE has no dispersion term, so can put a state that dispersion binds, as it does a large adsorbed molecule, far too high. The methods' agreement is therefore also counted without it."], "members": [{"member": "0", "note": "Its own record lists a doubt.", "r²SCAN+rVV10": 0.0, "rev-vdW-DF2": 0.06, "RPBE": 0.03}, {"member": "1", "r²SCAN+rVV10": -0.1, "rev-vdW-DF2": -0.12, "RPBE": -0.06}], "agreement": {"margin": 0.03, "all methods but RPBE": {"on_each_member's_sign": {"agree": 1, "disagree": 0, "too_close_to_tell": 1}, "on_each_pair's_order": {"agree": 1, "disagree": 0}}, "all methods": {"on_each_member's_sign": {"agree": 1, "disagree": 0, "too_close_to_tell": 1}, "on_each_pair's_order": {"agree": 1, "disagree": 0}}, "rev-vdW-DF2 against r²SCAN+rVV10": {"on_each_member's_sign": {"agree": 1, "disagree": 0, "too_close_to_tell": 1}, "on_each_pair's_order": {"agree": 1, "disagree": 0}, "mean_difference": 0.02, "mean_absolute_difference_as_percent_of_the_mean_size": 80.0, "mean_absolute_difference_in_changes_between_members_as_percent_of_their_mean_size": 80.0}, "RPBE against r²SCAN+rVV10": {"on_each_member's_sign": {"agree": 1, "disagree": 0, "too_close_to_tell": 1}, "on_each_pair's_order": {"agree": 1, "disagree": 0}, "mean_difference": 0.035, "mean_absolute_difference_as_percent_of_the_mean_size": 70.0, "mean_absolute_difference_in_changes_between_members_as_percent_of_their_mean_size": 10.0}}}, {"quantity": "the desorption energy of the lowest adsorbed product found, in eV", "methods_and_checks": ["Plane-wave PAW DFT on slabs in the DFT code, with no zero-point terms. A learned potential proposed the structures, r²SCAN+rVV10 converged them, and any other method is a single point on those. This sort of step hasn't been checked against measurements. In a related check of 14 measured bonds of H, O, Cl and I atoms to metals, r²SCAN+rVV10 overbound by a mean 12% (28% in the four with a halogen), where RPBE erred by 5%. RPBE has no dispersion term, so can put a state that dispersion binds, as it does a large adsorbed molecule, far too high. The methods' agreement is therefore also counted without it."], "members": [{"member": "0", "note": "Its own record lists a doubt.", "r²SCAN+rVV10": 4.24, "rev-vdW-DF2": 3.87, "RPBE": 2.22}, {"member": "1", "r²SCAN+rVV10": 4.83, "rev-vdW-DF2": 4.33, "RPBE": 2.3}], "agreement": {"margin": 0.03, "all methods but RPBE": {"on_each_member's_sign": {"agree": 2, "disagree": 0}, "on_each_pair's_order": {"agree": 1, "disagree": 0}}, "all methods": {"on_each_member's_sign": {"agree": 2, "disagree": 0}, "on_each_pair's_order": {"agree": 1, "disagree": 0}}, "rev-vdW-DF2 against r²SCAN+rVV10": {"on_each_member's_sign": {"agree": 2, "disagree": 0}, "on_each_pair's_order": {"agree": 1, "disagree": 0}, "mean_difference": -0.435, "mean_absolute_difference_as_percent_of_the_mean_size": 9.6, "mean_absolute_difference_in_changes_between_members_as_percent_of_their_mean_size": 22.0}, "RPBE against r²SCAN+rVV10": {"on_each_member's_sign": {"agree": 2, "disagree": 0}, "on_each_pair's_order": {"agree": 1, "disagree": 0}, "mean_difference": -2.28, "mean_absolute_difference_as_percent_of_the_mean_size": 50.2, "mean_absolute_difference_in_changes_between_members_as_percent_of_their_mean_size": 86.4}}}, {"quantity": "the reaction energy, to the product in the gas, in eV", "methods_and_checks": ["Plane-wave PAW DFT on slabs in the DFT code, with no zero-point terms. A learned potential proposed the structures, r²SCAN+rVV10 converged them, and any other method is a single point on those. This sort of step hasn't been checked against measurements. In a related check of 14 measured bonds of H, O, Cl and I atoms to metals, r²SCAN+rVV10 overbound by a mean 12% (28% in the four with a halogen), where RPBE erred by 5%. RPBE has no dispersion term, so can put a state that dispersion binds, as it does a large adsorbed molecule, far too high. The methods' agreement is therefore also counted without it."], "members": [{"member": "0", "note": "Its own record lists a doubt.", "r²SCAN+rVV10": 4.24, "rev-vdW-DF2": 3.92, "RPBE": 2.25}, {"member": "1", "r²SCAN+rVV10": 4.73, "rev-vdW-DF2": 4.21, "RPBE": 2.24}], "agreement": {"margin": 0.03, "all methods but RPBE": {"on_each_member's_sign": {"agree": 2, "disagree": 0}, "on_each_pair's_order": {"agree": 1, "disagree": 0}}, "all methods": {"on_each_member's_sign": {"agree": 2, "disagree": 0}, "on_each_pair's_order": {"agree": 0, "disagree": 0, "too_close_to_tell": 1}}, "rev-vdW-DF2 against r²SCAN+rVV10": {"on_each_member's_sign": {"agree": 2, "disagree": 0}, "on_each_pair's_order": {"agree": 1, "disagree": 0}, "mean_difference": -0.42, "mean_absolute_difference_as_percent_of_the_mean_size": 9.4, "mean_absolute_difference_in_changes_between_members_as_percent_of_their_mean_size": 40.8}, "RPBE against r²SCAN+rVV10": {"on_each_member's_sign": {"agree": 2, "disagree": 0}, "on_each_pair's_order": {"agree": 0, "disagree": 0, "too_close_to_tell": 1}, "mean_difference": -2.24, "mean_absolute_difference_as_percent_of_the_mean_size": 49.9, "mean_absolute_difference_in_changes_between_members_as_percent_of_their_mean_size": 102.0}}}]}